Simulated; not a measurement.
{"formula": "GaGeTe", "space_group": "R-3m", "property": "point defect", "of": {"defect": "Ga vacancy"}, "method": {"name": "r²SCAN+rVV10 supercell at one k-point, searched from several starting structures in PBEsol, corrected for its size, and set against HSE06's band edges", "program": "VASP 6.6.1, with our DFT code for the band edges and the permittivity, and pydefect 0.10.1 for the correction", "known_error": "This sort of defect wasn't checked systematically, but donors' levels deeper than 0.1 eV were 0.4 eV from measured ones on average, and anion vacancies' 0.6 eV; formation energies were 0.5 eV off for Schottky and Frenkel pairs, nearly all in halides, and a like calculation of neutral oxygen vacancies was 0.8 eV off."}, "notes": ["Two or more of the vacancy's holes can bond the anions around it in many ways, and the search began from few of those. In our tests on cations' vacancies a wider one lowered some states by over 1 eV, and changed the stable charges of 25 of 38, mostly by adding a positive one low in the gap. So at the charges that hold that many holes the energy may be too high, and a stable charge or a level may be missing or wrong.", "The remaining notes are on the crystal's structure and ground state.", "Without spin–orbit coupling, a narrow gap in r²SCAN+rVV10 of a compound of Sb, Te, Hg or Tl can be too wide as well as too narrow."], "caution": "Some of these results are doubtful; see the notes after them.", "structure": {"cell": {"a": 4.05, "c": 35.078}, "sites": [["Ga", "6c", 0, 0, 0.2472], ["Ge", "6c", 0, 0, 0.178], ["Te", "6c", 0, 0, 0.3835]], "relaxed_in": "r²SCAN+rVV10", "starting_structure": "a calculated one from the Materials Project"}, "values": {"host_band_gap_eV": 0.9, "stable_charges": [0, -1, -2, -3], "further_charges_may_be_stable": true, "transition_levels": [{"charges": "0/-1", "above_valence_band_eV": 0.03, "below_conduction_band_eV": 0.87, "kind": "shallow acceptor"}, {"charges": "-1/-2", "above_valence_band_eV": 0.64, "below_conduction_band_eV": 0.26}, {"charges": "-2/-3", "above_valence_band_eV": 0.67, "below_conduction_band_eV": 0.22}], "formation_energy_with_fermi_level_at_valence_band_top_eV": {"0": 1.42, "-1": 1.44, "-2": 2.08, "-3": 2.75}, "formation_energy_with_fermi_level_in_mid_gap_eV": 0.99, "growth_for_these_energies": {"favours_the_defect": "most", "chemical_potentials_from_elements_at_0_K_eV": {"Ga": -0.6}, "in_equilibrium_with": ["elemental Ge", "solid Ga₇Te₁₀ from the Materials Project"]}, "opposite_growth": {"chemical_potentials_from_elements_at_0_K_eV": {"Ga": -0.06}, "in_equilibrium_with": ["solid Ga₂GeTe from Alexandria"], "adds_to_formation_energy_eV": 0.55}, "unpaired_electrons": {"-1": 0, "-2": 1, "-3": 0}, "capture_of_a_carrier": {"charge_before": -2, "captures": "hole", "zero_phonon_line_eV": 0.64, "relaxation_energy_eV": 0.31, "mean_phonon_energy_meV": 9, "huang_rhys_factor": 34.0, "classical_barrier_to_nonradiative_capture_eV": 0.09, "emission_peak_if_radiative_eV": 0.33, "emission_width_at_300_K_eV": 0.3}}, "ground_state": {"method": "r²SCAN+rVV10", "program": "our DFT code", "energy_above_hull_meV_per_atom": 0, "magnetic_order": "none"}, "notes_on_the_results": {"notes": ["Charges from +3 to −3 were calculated, in a supercell of 48 atoms whose images lie 10.7 Å apart. There, at one mean-value k-point, away from Γ, VASP relaxed 18 defect structures with PBEsol, and then, with r²SCAN+rVV10, the best at each charge that the defect held. A relaxation stops, often at its first step in the second functional, once it is predicted to gain under 4 meV more in the first or 8 meV in the second, and that gain is counted. One that runs out of steps may have up to 50 meV left. The size correction (after Kumagai and Oba) uses a static permittivity of 8.3 to 12.7 by axis, from our DFT code's perturbation theory with r²SCAN. That functional gives this crystal a direct gap of only 0.55 eV, so the permittivity is a rough one, from a coarse k-mesh that avoids the points of high symmetry.", "Aligned by the mean electrostatic potential, HSE06's valence-band top lies 0.15 eV below r²SCAN+rVV10's, and its conduction-band bottom 0.20 eV above r²SCAN+rVV10's, whose gap is 0.54 eV with the supercell's settings. These values leave out spin–orbit coupling, which narrows the ground state's gap by 0.07 eV. Unless it is said below, a deep level stays put while those edges move, so its depth changes by that edge's shift.", "The level (0/−1) is shallow: no deeper state of its hole was found by a search that began in PBEsol, and a hydrogen-like model with a calculated band mass of 0.22 free-electron masses binds it by roughly 0.025 eV.", "At a charge of −1, one Te atom nearby moves 1.2 Å towards the site, and then has 2 Ga at 2.68 Å and 1 Ge at 2.89 Å. At a charge of −2, with one unpaired electron, its nearest Ge (at first 2.43 Å away) moves about 0.35 Å inwards, and its 3 nearest Te (at first 2.66 Å away) move by 0.1 to 0.4 Å inwards. At a charge of −3, its nearest Ge (at first 2.43 Å away) moves about 0.5 Å inwards, and its 3 nearest Te (at first 2.66 Å away) move about 0.1 Å inwards.", "At a charge of −2 the defect can capture a hole from the valence-band top, which frees 0.64 eV. The atoms then move, by 12.1 amu^½ Å in mass-weighted distance, and give 0.31 eV to phonons, so the emission peaks at 0.33 eV. Of that relaxation, 0.04 eV is the correction for the cell's size, mostly for the ions' polarisation beyond it. The motion and its forces are only those within the cell. By the forces that set off that motion, the phonons' mean energy is 9 meV, and so the Huang–Rhys factor is 34. That makes the band 0.12 eV wide at half its height in the cold, and 0.30 eV at 300 K. The two states' parabolas cross 0.09 eV up, which is the classical barrier to capture without light. Any error in HSE06's gap passes into these energies. Stiff modes rule the phonons' mean energy, so the Huang–Rhys factor is a lower bound. In our tests in GaN, this method's emission peaks were 0.15 to 0.9 eV too low.", "That near the conduction-band bottom, and at so high a charge, (−1/−2) and (−2/−3) may not lie in the gap at all, given the error of the correction for the cell's size.", "The size correction reaches 1.6 eV, so the energy at a charge of −3 is less sure. The charge −2 is stable by only 0.02 eV, which is within this method's error, so it may not be stable at all. Only the nearest neighbours are listed, so longer bonds may be left out."]}, "run_times": {"this_property": ["Our DFT code, r²SCAN single point, 2 runs (6 atoms): 6 s (64 k-points) and 7 s (338 k-points) on 4 vCPUs (AMD EPYC).", "Our DFT code, r²SCAN single point with band energies, 3 runs (6 atoms): from 7 s (98 k-points, bands at 4 k-points) to 13 s (169 k-points, bands at 88 k-points) on 4 vCPUs (AMD EPYC), summing to 29 s.", "Our DFT code, HSE06 single point with band energies (6 atoms, 100 k-points, bands at 2 k-points): 15 min on 16 vCPUs (AMD EPYC).", "Our DFT code, r²SCAN DFPT permittivity and Born charges with their ground state (6 atoms, 64 k-points): 5.6 min on 4 vCPUs (AMD EPYC).", "Our DFT code, r²SCAN DFPT Γ-point phonons with their ground state (6 atoms, 64 k-points): 9.0 min on 4 vCPUs (AMD EPYC).", "pydefect, finite-size charge corrections, 21 runs: 2 to 3 s each on 4 vCPUs, summing to 45 s.", "Its runs, timed or not, include those on the perfect crystal, and any on an element, but not those behind its hull of competing phases."]}}